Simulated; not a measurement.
{"formula": "AgAlO2", "space_group": "P6_3/mmc", "property": "point defect", "of": {"defect": "Be on Al's site"}, "method": {"name": "r²SCAN supercell at one k-point, searched from several starting structures in PBEsol, corrected for its size, and set against HSE06's band edges", "program": "VASP 6.6.1, with our DFT code for the band edges and the permittivity, and pydefect 0.10.1 for the correction", "known_error": "Twenty-four acceptors' levels were 0.26 eV from measured ones on average, and mostly too deep, and localised holes were up to 0.8 eV too deep; formation energies were 0.5 eV off for Schottky and Frenkel pairs, nearly all in halides, and a like calculation of neutral oxygen vacancies was 0.8 eV off."}, "notes": ["Charges from +1 to −1 were calculated, in a supercell of 96 atoms whose images lie 10.0 Å apart. There, at one mean-value k-point, away from Γ, VASP relaxed six defect structures with PBEsol, and then, with r²SCAN, the best at each charge that the defect held. A relaxation stops, often at its first step in the second functional, once it is predicted to gain under 4 meV more in the first or 8 meV in the second, and that gain is counted. One that runs out of steps may have up to 50 meV left. The size correction (after Kumagai and Oba) uses a static permittivity of 8.1 to 11.0 by axis.", "The remaining notes are on the crystal's structure and ground state.", "r²SCAN puts Cu's and Ag's filled d levels too high, so such a compound's gap is typically 0.8 to 1.5 eV too narrow, and can close."], "caution": "Some of these results are doubtful; see the notes after them.", "values": {"host_band_gap_eV": 2.84, "stable_charges": [0, -1], "further_charges_may_be_stable": true, "transition_levels": [{"charges": "0/-1", "above_valence_band_eV": 0.56, "below_conduction_band_eV": 2.29}], "formation_energy_with_fermi_level_at_valence_band_top_eV": {"0": 2.84, "-1": 3.4}, "formation_energy_with_fermi_level_in_mid_gap_eV": 1.98, "growth_for_these_energies": {"chemical_potentials_from_elements_at_0_K_eV": {"Be": -5.17, "Al": -6.9}, "in_equilibrium_with": ["elemental Ag", "solid Al₂O₃ from the Materials Project", "solid BeAl₂O₄ from the Materials Project"]}, "unpaired_electrons": {"0": 1, "-1": 0}}, "structure": {"cell": {"a": 2.88, "c": 12.26}, "sites": [["Ag", "2c", "1/3", "2/3", 0.25], ["Al", "2a", 0, 0, 0], ["O", "4f", "1/3", "2/3", 0.0779]], "relaxed_in": "r²SCAN", "starting_structure": "a measured one from the Crystallography Open Database"}, "ground_state": {"method": "r²SCAN", "program": "our DFT code", "energy_above_hull_meV_per_atom": 0, "magnetic_order": "none"}, "notes_on_the_results": {"notes": ["Aligned by the mean electrostatic potential, HSE06's valence-band top lies 0.72 eV below r²SCAN's, and its conduction-band bottom 0.23 eV above r²SCAN's, whose gap is 1.90 eV with the supercell's settings. Unless it is said below, a deep level stays put while those edges move, so its depth changes by that edge's shift.", "At the level (0/−1) the hole is localised on and around one Ag (one with 2 O neighbours), though it is at the point of spreading. Its energy is taken from the orbital that it empties, in the distorted cell with that orbital filled, since r²SCAN would spread it out, and moves with the valence-band top from r²SCAN to HSE06. In our tests holes that spread this far over their neighbours came out 0.2 to 0.3 eV too deep in a cell of the usual size. It isn't known whether the defect can turn positive, since no starting structure put a second hole into the first one's distortion.", "At a charge of −1, it has 6 O at 1.87 to 1.94 Å, where Al had 6 O at 1.92 Å. At a charge of 0 the defect has the localised hole. 17% of its orbital is on one Ag, with 14% on another Ag and 6% on one O nearby. The first Ag's 2 bonds to O, of 2.09 to 2.13 Å, shorten by 0.03 Å. Farther out, one Be at 3.45 Å moves most, by 0.10 Å.", "By these energies the crystal can't form from O₂ at 1000 K and 1 bar (−1.10 eV for O), so the growth that needs the least of that gas is taken, whether or not it is the best.", "The following capture's numbers are only for information, and aren't settled, since the carrier is loosely trapped, and in GaN such a one's emission came out 0.8 eV too low. At a charge of 0 the defect can capture an electron from the conduction-band bottom, which frees 2.29 eV. The atoms then move, by 0.5 amu^½ Å in mass-weighted distance, and give 0.20 eV to phonons, so the emission peaks at 2.08 eV. Of that relaxation, 0.12 eV is the correction for the cell's size, mostly for the ions' polarisation beyond it. The motion and its forces are only those within the cell. By the forces that set off that motion, the phonons' mean energy is 79 meV, and so the Huang–Rhys factor is 2.6. That makes the band 0.30 eV wide at half its height in the cold, and 0.31 eV at 300 K. The two states' parabolas cross 5.3 eV up, which is the classical barrier to capture without light. Any error in HSE06's gap passes into these energies.", "Only the nearest neighbours are listed, so longer bonds may be left out. HSE06 often makes so wide a gap too narrow, by a few tenths of an eV or, in the widest, by over 2 eV, so levels may lie further from one edge or both than is given, and one just inside the true gap may be missed. The edges' error also passes into the formation energies of charged states, and of those with a shallow or localised carrier."]}, "run_times": {"this_property": ["Our DFT code, r²SCAN single point (8 atoms, 128 k-points): 5 s on 4 vCPUs (AMD EPYC).", "Our DFT code, HSE06 single point with band energies (8 atoms, 128 k-points, bands at 2 k-points): 14 s on 16 vCPUs (AMD EPYC).", "Our DFT code, r²SCAN single point with band energies (8 atoms, 300 k-points, bands at 4 k-points): 5 s on 4 vCPUs (AMD EPYC).", "Our DFT code, r²SCAN DFPT Γ-point phonons, permittivity and Born charges with their ground state (8 atoms, 300 k-points, further k-points of its own for the field's response): 13 s on 16 vCPUs (AMD EPYC).", "pydefect, finite-size charge corrections, 10 runs: 2 to 3 s each on 4 vCPUs (AMD EPYC), summing to 23 s.", "Its runs, timed or not, include those on the perfect crystal, and any on an element, but not those behind its hull of competing phases."]}}